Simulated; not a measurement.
{"formula": "Ti6IrAs2", "space_group": "P-62m", "property": "Mössbauer parameters", "of": {"nucleus": "193Ir"}, "method": {"name": "r²SCAN", "program": "dft", "known_error": "These runs use the DFT code's usual PAW data, as the ground state did."}, "notes": ["The hyperfine field rests on the calculated magnetic order, leaves out its orbital and dipolar parts, which can be as large, and isn't given as a value. It has hardly been tested at this nucleus, and may be several times off.", "Spin–orbit coupling is left out, which can move the gradients at and beside Ir. In our tests it moved some heavy elements' by next to nothing, and Bi's in Bi₂Se₃ by over half.", "The gradients are those of the magnetic state, whose order, uneven filling of the orbitals or slight distortion can give a site a gradient or an asymmetry that the structure's symmetry forbids."], "caution": "The crystal's structure or ground state is in some doubt; see the notes after the results.", "values": {"sites": {"Ir": {"isomer_shift_mm_per_s": 3.05, "quadrupole_splitting_mm_per_s": 6.87, "Vzz_1e21_V_per_m2": 44.6, "asymmetry": 0.01, "Vzz_axis": "along c", "contact_hyperfine_field_T": null}}}, "structure": {"cell": {"a": 7.052, "c": 3.386}, "sites": [["Ti", "3f", 0.4127, 0, 0], ["Ti", "3g", 0.7385, 0, 0.5], ["Ir", "1a", 0, 0, 0], ["As", "2d", "1/3", "2/3", 0.5]], "relaxed_in": "r²SCAN", "starting_structure": "a guess, made by putting other elements into a structure that a learned potential had relaxed, and scaling its cell"}, "ground_state": {"method": "r²SCAN", "program": "dft", "energy_above_hull_meV_per_atom": 49, "magnetic_order": "antiferromagnetic", "kind_of_order_is_decided_in_this_method": false}, "notes_on_the_results": {"notes": ["The parameters are for atoms at rest. Velocities are for the γ ray of 73 keV. The splitting has the sign of eQVzz, for the ground level's tabulated quadrupole moment Q of +751 mb (Stone, IAEA, INDC(NDS)-0833, 2021).", "At Ir the calculation gives a contact hyperfine field of size 10.6 T.", "By Löwdin's projections in the DFT code, Ir's d orbitals hold 7.93 electrons, and dxy + dx²−y² − (dxz + dyz)/2 − dz² is +0.03, with z along the axis of Vzz. These counts move charge from anions to cations, so they compare only between sites with like neighbours, and to about 0.03 electron. A positive imbalance makes Vzz more positive, but uneven p orbitals, which aren't counted, often outweigh it.", "The isomer shift is against Ir metal, from the density at the nucleus by a straight line that is fitted to the measured shifts of 7 sites. So few sites make the known error itself unsure, and five of them are complex ions, which we calculated in salts of our own choice.", "The remaining notes are on the crystal's structure and ground state.", "DFT often gives a metal weak moments that the real one lacks, so this one's may not be real.", "In its magnetic order, a distortion strains the crystal by up to 0.2%, which is averaged out in the structure that is given."]}, "run_times": {"this_property": ["r²SCAN single point with electric field gradients (18 atoms, 720 k-points, spin-polarised): 7.8 min on 16 vCPUs (Intel Xeon).", "r²SCAN single point with electric field gradients on a coarser k-mesh as a check (18 atoms, 300 k-points, spin-polarised): 3.5 min on 16 vCPUs (Intel Xeon).", "r²SCAN single point (18 atoms, 512 k-points, spin-polarised): 2.4 min on 16 vCPUs (AMD EPYC).", "Together these used 3.6 vCPU-hours."]}}